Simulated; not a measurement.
{"material": "amorphous SiO₂/largely crystalline HfO₂ with an oxide layer of 50% Nb and 50% Ti", "family": "dipole layers between amorphous silica and largely crystalline hafnia", "design": {"dopant": "Nb", "codopant": "Ti", "share": 50}, "added_cations_1e14_per_cm2": {"Nb": 3.63, "Ti": 3.63}, "method": "Learned potentials made this structure. NEP89 quenched the two films, and PET-MAD relaxed them, and then, with every mass set to 25 u, melted the middle of the stack at 5000 K, held it at 3200 K for 4.5 ps, cooled it to 1400 K in 9 ps and then to 100 K, and relaxed it. r²SCAN at 500 eV (PAW, Γ point, dipole correction) then relaxed it for up to 12 steps, towards 0.12 eV/Å. Atoms tagged 0 stayed where the potentials put them, and those tagged 2 moved as one body. The undoped stacks' and crystalline oxides' values were calculated beforehand in the DFT code, with the same PAW files. A threshold shift is the vacuum step of a blank, which is the same stack with a layer of HfO₂, less this stack's.", "check_against_measurements": "This method missed its check: for six elements, differences between mean shifts were 0.32 V off, where 0.25 was allowed and predicting no change gives 0.44. That supports a large change's direction, and not its size. The other quantities are unchecked. No measured shift was compared for Nb. Measured with Ti alone, in other stacks: about +0.25 V for 1 nm of its oxide (Maeng et al., Applied Physics Letters 96, 082905, 2010).", "limits": "There is no silicon channel, gate metal or fixed charge, and the layer was put at the interface by hand. The potentials have no explicit long-range electrostatics. PET-MAD's energies favour large dipoles more than r²SCAN's do, so it probably exaggerates differences between layers. The slab's free faces can set its gap. The melt's height is fixed by an assumed volume for each oxide, which the added thickness mostly repeats.", "note": "This is one small glass. Its step scatters from glass to glass by 0.6 to 1.2 V, depending on the layer, so only the mean of many is a prediction. A state's shares are as the DFT code divides it among the atoms, and another division would give other shares.", "zero_of_the_shifts": "The blank only adds HfO₂ to HfO₂, which should shift nothing, yet its vacuum step lies 0.26 ± 0.05 V from that of the stack with no layer, for an unknown cause. So the zero of these shifts is unsure by about that much, and those from the blank were mostly more negative than the measured ones. This layer's mean shift is negative from the blank and positive from the stack with no layer, so the calculation doesn't show which way it moves a threshold.", "threshold_shift_of_all_cells_V": {"mean": -0.101, "standard_error": 0.06, "cells": 127, "mean_from_the_stack_with_no_layer": 0.162}, "r2SCAN": {"vacuum_step_hafnia_less_silica_eV": -1.445, "slab_gap_eV": 3.128, "highest_filled_state_shares": {"O": 0.95, "Si": 0.0, "Hf": 0.05, "Ti": 0.0, "Nb": 0.0}, "lowest_empty_state_shares": {"O": 0.19, "Si": 0.0, "Hf": 0.03, "Ti": 0.76, "Nb": 0.01}, "threshold_shift_V": 0.469, "largest_force_left_eV_per_angstrom": 0.075, "dopants": {"Nb": {"effective_coordination_number": 5.21, "oxygen_bond_angstrom": 1.954, "share_of_its_oxygens_on_Si": 0.42, "share_of_its_oxygens_on_Hf": 0.53}, "Ti": {"effective_coordination_number": 4.84, "oxygen_bond_angstrom": 1.899, "share_of_its_oxygens_on_Si": 0.24, "share_of_its_oxygens_on_Hf": 0.59}}, "Si_O_Si_bridges": 42, "oxygens_on_one_Si": 14, "O_O_bonds": 0}, "structure_from_the_learned_potentials": {"cell_angstrom": [10.5, 10.5, 30.0], "elements": "O O O O O O Si O Si Si Si O O O O O Si Si Si O O O O O O Si Si Si O O O Si O O O O Si O O O O Si O O O O Si Si O O Si Si O O Si O O O O O Si Si Si Si O O O Si O O O Si O O Hf O O Hf O Hf O O O Hf O Hf O O O O Hf O Hf Hf Hf Hf O O O O O O Hf O O O Hf O Hf O O O O Hf O O Hf Hf O O O Hf O O Hf O Hf O O O Hf Hf O O O Hf Hf O O O O Hf O O O O O Ti O O O Nb O O O O Ti O O Nb Nb O O O O Ti Nb O Ti O", "tags": "10111001101101000101001001100010000101111001000010001111001111100101010121112212222122111221211121121122211112112222121221122112211122122111222111111111111111111111111111", "positions_angstrom": [[7.67, 2.531, 10.161], [5.072, 6.774, 6.756], [5.55, 5.982, 10.241], [7.992, 4.302, 11.997], [1.23, 8.228, 12.109], [7.881, 7.636, 6.419], [1.552, 8.604, 6.762], [6.653, 8.292, 11.116], [3.964, 5.696, 10.149], [4.148, 9.952, 6.594], [7.901, 9.321, 11.302], [3.37, 6.998, 11.024], [2.979, 3.093, 6.664], [3.322, 1.941, 12.406], [3.766, 5.393, 8.486], [9.77, 1.144, 8.851], [4.413, 2.364, 6.895], [2.495, 6.432, 17.474], [8.202, 1.289, 9.255], [3.51, 4.33, 10.911], [1.189, 4.68, 8.245], [5.832, 3.13, 6.587], [5.385, 0.496, 12.932], [2.469, 7.542, 7.626], [9.342, 5.638, 5.698], [0.355, 8.326, 10.769], [4.019, 0.47, 12.069], [9.357, 4.074, 6.145], [6.7, 7.83, 8.611], [0.802, 9.751, 7.625], [0.809, 6.957, 10.0], [0.252, 5.694, 9.106], [4.373, 0.968, 6.047], [9.897, 6.681, 8.106], [2.63, 5.498, 6.163], [8.056, 6.269, 10.243], [3.447, 0.871, 9.048], [7.798, 9.731, 12.87], [0.783, 9.76, 10.122], [5.606, 3.22, 11.904], [9.673, 6.18, 12.381], [7.42, 2.819, 6.867], [1.883, 1.278, 8.865], [0.323, 1.26, 17.015], [0.444, 3.66, 6.057], [4.423, 2.023, 8.484], [1.805, 4.212, 6.789], [0.62, 0.262, 8.865], [1.218, 7.772, 17.142], [3.784, 10.035, 8.187], [9.432, 7.019, 6.566], [6.34, 7.835, 7.033], [1.805, 9.8, 15.133], [10.014, 4.723, 10.179], [6.699, 7.085, 10.041], [0.259, 7.26, 14.542], [8.34, 2.939, 5.459], [7.462, 1.465, 7.8], [2.961, 7.376, 13.743], [4.081, 0.543, 10.476], [4.017, 3.436, 12.2], [8.928, 5.347, 11.216], [10.077, 5.898, 13.92], [3.541, 6.37, 7.211], [8.438, 3.956, 7.543], [7.8, 10.481, 10.152], [2.795, 9.296, 5.889], [7.19, 2.941, 11.664], [5.598, 9.187, 6.469], [9.287, 8.528, 11.055], [0.24, 7.899, 6.022], [2.823, 7.98, 12.231], [7.798, 3.026, 22.523], [0.935, 3.095, 18.896], [2.407, 6.462, 20.452], [6.003, 5.916, 15.166], [7.797, 10.028, 22.524], [3.959, 1.273, 23.02], [6.195, 10.213, 18.791], [1.294, 6.522, 24.115], [7.841, 1.275, 24.48], [10.326, 6.524, 22.721], [10.325, 3.024, 22.723], [10.299, 1.406, 19.122], [2.588, 4.772, 24.491], [1.294, 3.022, 24.116], [3.832, 2.967, 18.962], [8.76, 5.547, 14.761], [1.149, 4.774, 20.852], [7.841, 4.774, 24.478], [6.548, 3.021, 24.11], [3.728, 1.35, 20.97], [9.211, 4.773, 23.008], [7.25, 9.907, 16.992], [7.457, 4.421, 15.676], [4.937, 8.436, 19.25], [0.148, 1.272, 24.536], [8.933, 4.939, 20.96], [0.609, 10.002, 18.993], [5.402, 1.271, 24.541], [6.416, 4.852, 17.359], [5.757, 6.475, 19.065], [1.294, 10.021, 24.116], [0.147, 4.774, 24.537], [2.548, 6.526, 22.534], [6.438, 8.332, 20.61], [7.733, 9.937, 20.364], [8.938, 3.066, 19.352], [2.368, 3.079, 20.403], [10.324, 10.022, 22.725], [1.977, 5.581, 16.045], [6.496, 4.639, 20.512], [5.072, 10.022, 22.728], [6.548, 6.521, 24.109], [2.589, 1.276, 24.492], [5.401, 8.271, 24.541], [10.321, 8.114, 18.848], [9.211, 1.273, 23.008], [1.128, 8.065, 20.435], [2.546, 3.027, 22.533], [7.799, 6.526, 22.523], [7.577, 6.522, 20.373], [6.045, 8.183, 17.188], [2.589, 8.275, 24.49], [3.961, 8.272, 23.018], [9.097, 0.934, 20.746], [4.983, 1.308, 19.445], [5.401, 4.772, 24.541], [7.84, 8.274, 24.478], [8.346, 1.078, 17.712], [2.169, 9.947, 20.404], [10.228, 4.696, 19.4], [0.147, 8.271, 24.538], [5.072, 3.022, 22.728], [6.549, 1.299, 20.769], [6.548, 10.021, 24.11], [9.212, 8.272, 23.008], [9.08, 3.64, 16.645], [3.662, 10.148, 19.034], [8.581, 9.107, 18.449], [5.073, 6.521, 22.726], [3.959, 4.772, 23.02], [2.546, 10.028, 22.534], [3.698, 8.282, 20.93], [8.972, 8.256, 20.822], [3.627, 4.268, 13.545], [7.37, 2.448, 15.167], [7.466, 3.001, 20.458], [6.25, 2.872, 18.919], [3.414, 9.496, 12.338], [2.314, 2.61, 15.422], [9.07, 1.84, 16.097], [1.356, 5.866, 18.639], [5.968, 0.075, 15.561], [1.277, 1.3, 20.58], [3.244, 7.32, 18.75], [5.187, 4.46, 19.041], [8.425, 10.485, 15.383], [0.677, 4.68, 13.899], [5.325, 6.459, 16.76], [1.86, 7.949, 15.246], [3.91, 5.298, 17.617], [3.77, 4.838, 20.686], [10.364, 1.667, 14.601], [3.546, 7.371, 16.316], [1.294, 1.125, 15.477], [6.974, 0.547, 13.983], [7.67, 1.847, 12.725], [2.223, 4.307, 14.756], [9.09, 6.392, 18.888]]}, "structure_after_r2SCAN": {"cell_angstrom": [10.5, 10.5, 30.0], "elements": "O O O O O O Si O Si Si Si O O O O O Si Si Si O O O O O O Si Si Si O O O Si O O O O Si O O O O Si O O O O Si Si O O Si Si O O Si O O O O O Si Si Si Si O O O Si O O O Si O O Hf O O Hf O Hf O O O Hf O Hf O O O O Hf O Hf Hf Hf Hf O O O O O O Hf O O O Hf O Hf O O O O Hf O O Hf Hf O O O Hf O O Hf O Hf O O O Hf Hf O O O Hf Hf O O O O Hf O O O O O Ti O O O Nb O O O O Ti O O Nb Nb O O O O Ti Nb O Ti O", "tags": "10111001101101000101001001100010000101111001000010001111001111100101010121112212222122111221211121121122211112112222121221122112211122122111222111111111111111111111111111", "positions_angstrom": [[7.743, 2.556, 10.136], [5.072, 6.774, 6.756], [5.599, 5.943, 10.213], [8.089, 4.25, 12.048], [1.322, 8.204, 12.082], [7.881, 7.636, 6.419], [1.552, 8.604, 6.762], [6.68, 8.285, 11.089], [4.01, 5.693, 10.115], [4.148, 9.952, 6.594], [7.941, 9.297, 11.264], [3.418, 7.04, 10.877], [2.979, 3.093, 6.664], [3.402, 1.942, 12.358], [3.766, 5.393, 8.486], [9.77, 1.144, 8.851], [4.413, 2.364, 6.895], [2.966, 6.105, 17.341], [8.202, 1.289, 9.255], [3.561, 4.337, 10.896], [1.189, 4.68, 8.245], [5.832, 3.13, 6.587], [5.42, 0.475, 13.008], [2.469, 7.542, 7.626], [9.342, 5.638, 5.698], [0.409, 8.323, 10.765], [4.112, 0.469, 12.047], [9.357, 4.074, 6.145], [6.7, 7.83, 8.611], [0.802, 9.751, 7.625], [0.827, 6.951, 9.986], [0.252, 5.694, 9.106], [4.373, 0.968, 6.047], [9.897, 6.681, 8.106], [2.63, 5.498, 6.163], [8.084, 6.256, 10.314], [3.447, 0.871, 9.048], [7.852, 9.673, 12.833], [0.816, 9.764, 10.122], [5.692, 3.172, 11.787], [9.8, 6.126, 12.406], [7.42, 2.819, 6.867], [1.883, 1.278, 8.865], [0.784, 0.949, 16.868], [0.444, 3.66, 6.057], [4.423, 2.023, 8.484], [1.805, 4.212, 6.789], [0.62, 0.262, 8.865], [1.696, 7.48, 17.079], [3.784, 10.035, 8.187], [9.432, 7.019, 6.566], [6.34, 7.835, 7.033], [2.261, 9.555, 15.077], [10.035, 4.712, 10.178], [6.731, 7.063, 10.037], [0.631, 7.093, 14.504], [8.34, 2.939, 5.459], [7.462, 1.465, 7.8], [3.236, 7.276, 13.566], [4.156, 0.55, 10.45], [4.13, 3.413, 12.125], [8.989, 5.33, 11.257], [10.381, 5.772, 13.88], [3.541, 6.37, 7.211], [8.438, 3.956, 7.543], [7.807, 10.478, 10.144], [2.795, 9.296, 5.889], [7.278, 2.908, 11.648], [5.598, 9.187, 6.469], [9.334, 8.513, 11.036], [0.24, 7.899, 6.022], [2.926, 7.978, 12.132], [8.38, 2.64, 22.358], [1.486, 2.733, 18.746], [2.96, 6.097, 20.3], [6.403, 5.525, 15.021], [8.38, 9.641, 22.359], [4.541, 0.886, 22.856], [6.728, 9.822, 18.658], [1.876, 6.135, 23.951], [8.424, 0.888, 24.316], [10.908, 6.137, 22.557], [10.907, 2.637, 22.559], [10.86, 1.035, 18.982], [3.171, 4.386, 24.327], [1.876, 2.635, 23.951], [4.37, 2.596, 18.784], [9.156, 5.41, 14.841], [1.714, 4.397, 20.708], [8.423, 4.388, 24.314], [7.131, 2.635, 23.945], [4.306, 0.988, 20.802], [9.794, 4.386, 22.843], [7.721, 9.527, 16.849], [7.911, 4.104, 15.581], [5.486, 8.067, 19.113], [0.73, 0.886, 24.371], [9.48, 4.554, 20.8], [1.129, 9.631, 18.862], [5.984, 0.885, 24.377], [6.852, 4.489, 17.225], [6.278, 6.117, 18.903], [1.877, 9.635, 23.951], [0.729, 4.387, 24.373], [3.13, 6.139, 22.37], [7.004, 7.951, 20.462], [8.284, 9.566, 20.202], [9.483, 2.682, 19.205], [2.927, 2.705, 20.239], [10.906, 9.636, 22.56], [2.313, 5.295, 15.96], [7.04, 4.281, 20.354], [5.654, 9.636, 22.564], [7.13, 6.135, 23.944], [3.171, 0.889, 24.328], [5.983, 7.885, 24.376], [10.818, 7.752, 18.761], [9.794, 0.886, 22.844], [1.688, 7.698, 20.31], [3.129, 2.64, 22.368], [8.381, 6.14, 22.358], [8.113, 6.141, 20.219], [6.504, 7.824, 16.993], [3.171, 7.888, 24.325], [4.543, 7.886, 22.854], [9.662, 0.54, 20.594], [5.533, 0.942, 19.272], [5.983, 4.386, 24.376], [8.423, 7.887, 24.313], [8.867, 0.678, 17.594], [2.717, 9.566, 20.25], [10.777, 4.323, 19.261], [0.729, 7.885, 24.373], [5.654, 2.636, 22.564], [7.104, 0.922, 20.594], [7.131, 9.635, 23.946], [9.794, 7.886, 22.843], [9.531, 3.269, 16.489], [4.2, 9.771, 18.891], [9.076, 8.715, 18.279], [5.655, 6.135, 22.562], [4.541, 4.385, 22.855], [3.129, 9.642, 22.369], [4.263, 7.889, 20.772], [9.543, 7.88, 20.65], [3.871, 4.223, 13.505], [7.721, 2.148, 15.116], [8.017, 2.631, 20.304], [6.793, 2.521, 18.775], [3.476, 9.502, 12.269], [2.707, 2.382, 15.302], [9.488, 1.46, 15.962], [1.867, 5.534, 18.525], [6.284, -0.111, 15.64], [1.846, 0.929, 20.42], [3.776, 6.986, 18.579], [5.707, 4.101, 18.906], [8.721, 10.247, 15.205], [0.937, 4.525, 13.745], [5.75, 6.098, 16.604], [2.274, 7.713, 15.181], [4.353, 4.937, 17.449], [4.342, 4.474, 20.501], [10.775, 1.337, 14.46], [3.977, 7.012, 16.124], [1.737, 0.874, 15.332], [7.08, 0.459, 13.984], [7.71, 1.77, 12.672], [2.454, 4.075, 14.648], [9.603, 6.001, 18.739]]}, "run_times": ["melt and quench of 2 cells with the learned potential PET-MAD, 64 runs (170 atoms): 3,146 to 6,176 s each on 4 vCPUs (AMD EPYC, Intel Xeon).", "r²SCAN relaxation, 128 runs (170 atoms): 121 to 944 s each on 16 vCPUs (AMD EPYC, Intel Xeon).", "HSE06 single point, 4 runs (170 atoms): 525 to 1,645 s each on 16 vCPUs (AMD EPYC, Intel Xeon)."]}